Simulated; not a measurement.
{"formula": "SrWF5", "space_group": "C2/c", "property": "band gap", "method": {"name": "HSE06, without phonons or spin–orbit coupling", "program": "dft", "known_error": "In our one test on a magnet of a 4d or 5d metal HSE06's gap was about 2 eV wider than the measured one, and in 44 magnetic insulators of 3d metals it missed by 0.7 eV on average."}, "notes": ["Excitations within a partly filled d shell can absorb light far below this gap.", "Spin–orbit coupling, which is left out, may change this gap.", "An atomic sphere holds only a third to three quarters of a 4d or 5d ion's spin.", "Coordinates of k are in the reciprocal axes of the conventional cell.", "The remaining notes are on the crystal's structure and ground state.", "The gap in r²SCAN+U may be too narrow, but a U on Mo or W can also open a gap in a crystal that is really a metal.", "The magnetic orders were compared without spin–orbit coupling, which is strong on W, and can change which is lowest.", "r²SCAN+U can choose the wrong magnetic order, or give one to a crystal that really has none."], "caution": "The crystal's structure or ground state is in some doubt; see the notes after the results.", "structure": {"cell": {"a": 9.651, "b": 7.013, "c": 8.029, "beta": 114.4}, "sites": [["Sr", "4e", 0, 0.4621, 0.25], ["W", "4a", 0, 0, 0], ["F", "4e", 0, 0.0935, 0.25], ["F", "8f", 0.0074, 0.295, 0.9741], ["F", "8f", 0.2318, 0.0222, 0.6186]], "relaxed_in": "r²SCAN+U (U = 3 eV on W)", "starting_structure": "a calculated one from the Alexandria database"}, "values": {"band_gap_eV": 3.15, "gap_type": "indirect", "valence_top_at": "zone-boundary point k = (1, 0, −0.5)", "conduction_bottom_at": "Γ", "least_direct_gap_eV": 3.19, "least_direct_gap_at": "Γ", "band_gap_with_spin_orbit_eV": null, "sizes_of_the_largest_moments_within_atomic_spheres_μB": {"W": 1.45}}, "ground_state": {"method": "r²SCAN+U", "program": "dft", "energy_above_hull_meV_per_atom": 48, "band_gap_eV": 3.35, "band_gap_with_spin_orbit_eV": 3.31, "magnetic_order": "antiferromagnetic"}, "notes_on_the_results": {"notes": ["HSE06 with spin–orbit coupling isn't set up here for magnets. The change that the coupling makes in r²SCAN+U would leave a gap of 3.11 eV, but what it does to this partly filled shell there needn't hold in HSE06.", "The remaining notes are on the crystal's structure and ground state.", "The lowest calculated mixture of competing phases rests on the fitted energy of W, with which that metal's compounds are usually off by 0.1 eV for each of its atoms, and seldom by over 0.3. Alloys and other metal-rich compounds of W are left out in r²SCAN+U, and one of them might lower the mixture."]}, "run_times": {"this_property": ["HSE06 single point with band energies (14 atoms, 30 k-points, bands at 4 k-points, spin-polarised): 31 s on 16 vCPUs (AMD EPYC).", "PBEsol+U single point (14 atoms, 12 k-points, spin-polarised): 10 s on 4 vCPUs (AMD EPYC).", "HSE06 single point (14 atoms, 30 k-points, spin-polarised): 2.6 min on 16 vCPUs (AMD EPYC).", "Together these used 51 vCPU-minutes."]}}